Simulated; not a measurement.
{"formula": "SrZnPF", "space_group": "P4/nmm", "property": "point defect", "of": {"defect": "La on Sr's site"}, "method": {"name": "HSE06 supercell at one k-point, with the atoms held where r²SCAN left them after a search in PBEsol, and corrected for its size", "program": "VASP 6.6.1, with our DFT code for the band gap and the permittivities, and pydefect 0.10.1 for the correction"}, "notes": ["Charges from +1 to −1 were calculated, in a supercell of 64 atoms whose images lie 11.4 Å apart. There, at one mean-value k-point, away from Γ, VASP relaxed seven defect structures with PBEsol, and then, with r²SCAN, the best at each charge that the defect held. A relaxation stops, often at its first step in the second functional, once it is predicted to gain under 4 meV more in the first or 8 meV in the second, and that gain is counted. One that runs out of steps may have up to 50 meV left. The size correction (after Kumagai and Oba) uses a static permittivity of 12.1 to 16.5 by axis.", "Only the nearest neighbours are listed, so longer bonds may be left out.", "A shallow level's depth isn't the hybrid's own, since the model takes its mass and permittivity from the study in r²SCAN.", "The remaining notes are on the crystal's structure and ground state.", "The gap in r²SCAN is typically 20 to 30% too narrow, by our tests."], "caution": "Some of these results are doubtful; see the notes after them.", "values": {"host_band_gap_eV": 1.71, "stable_charges": [1, 0], "further_charges_may_be_stable": true, "transition_levels": [{"charges": "+1/0", "above_valence_band_eV": 1.7, "below_conduction_band_eV": 0.02, "kind": "shallow donor"}]}, "structure": {"origin_choice": 2, "cell": {"a": 4.013, "c": 9.014}, "sites": [["Sr", "2c", 0.25, 0.25, 0.3412], ["Zn", "2a", 0.75, 0.25, 0], ["P", "2c", 0.25, 0.25, 0.8392], ["F", "2b", 0.75, 0.25, 0.5]], "relaxed_in": "r²SCAN", "starting_structure": "a measured one from the Crystallography Open Database"}, "ground_state": {"method": "r²SCAN", "program": "our DFT code", "energy_above_hull_meV_per_atom": 0, "magnetic_order": "none"}, "notes_on_the_results": {"notes": ["VASP then ran HSE06 on two of the defect's structures and on the perfect cell, with the atoms held. Those are the states that were stable in r²SCAN or might become so, with any other spin that lay lowest in PBEsol but that neither of the two could hold, and the hybrid hasn't tested any other charge. The valence-band top is the perfect cell's highest level, moved by r²SCAN's step from its k-point to the true top, and the gap of 1.7 eV is HSE06's by our DFT code.", "As the Fermi level rises through the gap, the defect's charge goes from +1 to 0. (+1/0) is shallow: no deeper state of its electron was found, and a hydrogen-like model with a calculated band mass of 0.27 free-electron masses binds it by roughly 0.016 eV. No negative state was found to be stable in the gap.", "Counting from the valence-band top, the study from r²SCAN's energies, in the same gap, has (+1/0) shallow, about 0.016 eV from the conduction-band bottom by a hydrogen-like model.", "At a charge of +1, it has 4 F at 2.44 Å and 4 P at 3.19 Å, where Sr had 4 F at 2.46 Å and 4 P at 3.27 Å.", "In HSE06 some of the charge is in a band at a charge of 0, so that state is left out.", "Where La has a partly filled d or f shell, its levels are less sure, since its structures and spins come from semilocal functionals, and a hybrid too can misplace such a shell. At a charge of −1 the extra electrons spread widely from each of the search's usual starting structures that settled in PBEsol, whose conduction band lies too low. So two distorted starting structures were relaxed again at a k-point where that band lies 0.79 eV higher. None gave a settled structure with those electrons localised in the gap. A DX centre isn't ruled out.", "These further numbers aren't settled. A state at a charge of 0 isn't counted, since some of the charge is in a band. If it is counted, then by HSE06's own states, at +1 and 0, (+1/0) lies 0.10 eV inside the conduction band. The energy of so spread an electron depends on the cell. At its one k-point, the perfect crystal's lowest empty level lies 0.43 eV above the conduction-band bottom, and the electron gains up to 0.11 eV by exchange with itself."], "on_the_method": {"known_error": "Twenty donors' levels were 0.13 eV from measured ones on average, but the eight deeper than 0.1 eV were 0.3 off and the worst 1.2."}}, "run_times": {"this_property": ["Our DFT code, r²SCAN single point (8 atoms, 64 k-points): 5 s on 4 vCPUs (AMD EPYC).", "Our DFT code, HSE06 single point (8 atoms, 147 k-points): 21 s on 16 vCPUs (AMD EPYC).", "Our DFT code, r²SCAN single point with band energies (8 atoms, 128 k-points, bands at 4 k-points): 7 s on 4 vCPUs (AMD EPYC).", "Our DFT code, r²SCAN DFPT Γ-point phonons, permittivity and Born charges with their ground state (8 atoms, 144 k-points, 1,152-point k-mesh for the density and further k-points of its own for the field's response): 47 s on 16 vCPUs (AMD EPYC).", "pydefect, finite-size charge corrections, 7 runs: 2 to 3 s each on 4 vCPUs, summing to 16 s.", "Its runs, timed or not, include those on the perfect crystal, and the semilocal search for the defect's structures."]}}